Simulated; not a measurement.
{"formula": "ScPtZn4", "space_group": "P6/mmm", "property": "orbital make-up of the electronic states", "method": {"name": "r²SCAN, with Löwdin's projections of the states", "program": "our DFT code", "known_error": "In our tests on 61 crystals, our DFT code and VASP agreed within 0.05 eV on a centre and 1 point on a share nine times in ten, but another choice of orbitals often changes a share by 10 to 60% of itself, and typically moves a centre by 0.1 eV, or by 0.3 for an early metal's d and 0.7 for a metal's p."}, "notes": ["Our DFT code projects the states on free atoms' orbitals, made orthogonal by Löwdin's method, and our own script averages over energy, so counts and shares are approximate.", "A shell's centre is the mean energy of the middle 80% of its filled states, over all its element's atoms, and its marks are the means around their 10% and 90% points. Its count includes its share of the bonds, so a formally empty shell has one too.", "In our tests against measurement (in arXiv:1505.05245 and arXiv:2007.11150), r²SCAN put the d states of Zn and Cd 1.6 to 3.2 eV too high.", "Energies are from the Fermi level, and states are counted down to −12 eV, or −17 for Sc 3d and Zn 3d. A shell may have gaps between its marks, so its centre is a mean and needn't be a level. Weight in a distant band can pull a mark far out, and the centre too.", "Densities of states are of both spins, and are converged to about 5%, except beside narrow peaks and in dips. Those at the Fermi level are averaged over about 0.1 eV, so beside a steep edge they take in its tail.", "The d shell of Sc is wide enough to take in part of the neighbours' states, so its weight in the filled states and at the Fermi level can be too high.", "These states are calculated without spin–orbit coupling, which would split Pt 5d."], "caution": "Some of these results are doubtful; see the notes after them.", "structure": {"cell": {"a": 4.313, "c": 5.657}, "sites": [["Sc", "1a", 0, 0, 0], ["Pt", "1b", 0, 0, 0.5], ["Zn", "4h", "1/3", "2/3", 0.2678]], "relaxed_in": "r²SCAN", "starting_structure": "a calculated one from the Alexandria database"}, "values": {"filled_shells": {"Sc 3d": {"electrons_per_atom": 2.3, "centre_eV": -2.07, "lower_mark_eV": -6.1, "upper_mark_eV": -0.2}, "Pt 5d": {"electrons_per_atom": 9.2, "centre_eV": -3.63, "lower_mark_eV": -5.7, "upper_mark_eV": -2.1}, "Zn 3d": {"electrons_per_atom": 10.0, "centre_eV": -7.65, "lower_mark_eV": -8.2, "upper_mark_eV": -7.0}}, "states_at_the_fermi_level_per_eV_per_atom": 0.4, "mean_states_per_eV_per_atom_in_ranges_from_the_fermi_level": {"−1.5 to 0 eV": 0.38, "−0.3 to 0 eV": 0.44, "0 to 0.3 eV": 0.38, "0 to 1.5 eV": 0.35}, "shares_at_the_fermi_level_percent": {"Sc 3d": 49, "Pt 5d": 9, "Zn 3d": 2, "the rest": 41}, "states_at_the_fermi_level_per_eV_per_atom_of_its_element": {"Sc 3d": 1.17, "Pt 5d": 0.22, "Zn 3d": 0.012}}, "ground_state": {"method": "r²SCAN", "program": "our DFT code", "energy_above_hull_meV_per_atom": 47, "magnetic_order": "none"}, "notes_on_the_results": {"notes": ["Within 1.5 eV of the Fermi level the density of states, per eV and atom and averaged over about 0.1 eV, is highest (0.49) at the upper end of that range. Within 1.5 eV of the Fermi level it is lowest (0.21) at +0.40 eV.", "The rest of the states lies in shells that aren't named, such as most elements' outer s, or in no orbital, as between the atoms. At the Fermi level it is so large that the named shells are a poor description. Most metals' empty p shells aren't projected on, so their neighbours' counts and shares take in part of that weight."]}, "run_times": {"this_property": ["Our DFT code, r²SCAN single point with density of states (6 atoms, 700 k-points, 3,888-point k-mesh for the density of states): 29 s on 4 vCPUs (AMD EPYC)."]}}